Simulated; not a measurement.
{"formula": "TlPTeO5", "space_group": "P-1", "property": "lattice thermal conductivity", "of": {"temperature_K": 600}, "method": {"name": "the phonons' Boltzmann equation with three-phonon, four-phonon and isotope scattering, and wave-like tunnelling between branches, on forces from r²SCAN", "program": "The DFT code, phono3py 4.13 and FourPhonon 1.3, with our own scripts for the force constants", "known_error": "In our tests near 300 K, some in PBEsol, crystals that were too anharmonic for this method or had imaginary modes came out at 0.3 to 4 times the measured value."}, "notes": ["The crystal is taken as perfectly ordered, and any mixing of its elements on one kind of site, as in a solid solution, would usually lower the conductivity, and greatly if their masses differ widely.", "Wavevectors q are in the reciprocal axes of the conventional cell.", "The vibrations are calculated without spin–orbit coupling, which can shift them with such heavy atoms.", "The remaining notes are on the crystal's structure and ground state.", "The gap in r²SCAN is typically 20 to 30% too narrow, by our tests."], "caution": "Some of these results are doubtful; see the notes after them.", "structure": {"cell": {"a": 6.541, "b": 6.898, "c": 7.413, "alpha": 115.97, "beta": 101.5, "gamma": 106.4}, "sites": [["Tl", "2i", 0.1489, 0.3199, 0.332], ["P", "2i", 0.1453, 0.3304, 0.8179], ["Te", "2i", 0.433, 0.8506, 0.245], ["O", "2i", 0.0912, 0.8155, 0.1949], ["O", "2i", 0.1424, 0.4873, 0.7274], ["O", "2i", 0.2366, 0.1434, 0.7039], ["O", "2i", 0.3037, 0.4838, 0.0655], ["O", "2i", 0.4343, 0.8003, 0.4775]], "relaxed_in": "r²SCAN", "starting_structure": "a guess, made by putting other elements into another crystal's structure, and relaxing or resizing it with learned potentials"}, "values": {"conductivity_W_per_m_K": null}, "ground_state": {"method": "r²SCAN", "program": "dft", "energy_above_hull_meV_per_atom": 0, "magnetic_order": "none"}, "notes_on_the_results": {"notes": ["The conductivity isn't settled, since at 600 K the calculated widths of its phonons are on average 9.9% of their frequencies, and we trust this perturbation theory only up to 8%. Without four-phonon scattering, whose calculated rates are unsure once they are so high, the mean width would be 5.8%. The fitted force constants give no imaginary phonon.", "The solution itself came to 0.81 W/(m K), as a mean over directions. That and the figures below may be far off, and count as no values. In our tests, crystals that were too anharmonic mostly came out at 0.4 to 0.9 times their measured conductivities, but CuI at 4 times. The force constants were fitted to the forces in 142 randomly displaced supercells, with Born charges found by perturbation theory with r²SCAN.", "By direction, the solution came to 1.13 W/(m K) along a, 0.58 along b and 0.60 along c, and its principal values are 0.45, 0.86 and 1.13. The lowest lies 29° from b.", "The heat capacity is 2.22 MJ/(m³ K). In displacements as large as classical thermal motion's, the cubic forces are 19% of the harmonic ones. The strongest bonds set that figure, which says little of a loosely held atom. Over all the modes, most of which carry little heat, the phonons' widths are on average 9.9% of their frequencies, and would be 5.8% without four-phonon scattering. Four-phonon collisions make 32% of the scattering of those that carry the heat.", "Half of the heat is carried by phonons below 83 cm⁻¹, and nine tenths below 581, in a spectrum that reaches 1159 and whose widest gap runs from 689 to 885. Half is carried by free paths of over 0.96 nm, in modes that hold 4.9% of the heat capacity. Half is carried by phonons that are faster than 1.8 km/s, and half by those that live longer than 0.54 ps. These medians follow whichever modes still carry the heat, so more scattering can raise them. Those figures are of the mean over directions. In the worst one, half of the heat is carried by modes that hold 0.74% of the heat capacity, and the carriers' velocities have a median component that way of 0.95 km/s, and their lifetimes a median of 1.5 ps. In the best, those are 3.6%, 1.5 km/s and 0.41 ps.", "By frequency, in steps of 100 cm⁻¹ from zero, the shares of the heat are 53, 11, 9, 10, 5, 3, 2, 0, 0 and 4%, with 3% above 1000. By branch, counted from the lowest at each wavevector, the first 6 carry 11, 15, 10, 1, 2 and 2%, and the other 42 together 58%.", "These are the 8 modes with the largest shares of the heat on this mesh of 441 wavevectors, each with its number of equivalent wavevectors, its frequency, speed and lifetime, and their joint share: branch 2 at q = (1/9, 0, 0), ×2, 15 cm⁻¹, 2.5 km/s, 19 ps, 3.5%; branch 2 at q = (0, 0, 1/7), ×2, 15 cm⁻¹, 2.1 km/s, 15 ps, 2.1%; branch 3 at q = (0, 0, 1/7), ×2, 26 cm⁻¹, 3.1 km/s, 5.5 ps, 1.7%; branch 2 at q = (0, 1/7, 0), ×2, 15 cm⁻¹, 1.8 km/s, 16 ps, 1.7%; branch 3 at q = (0, 1/7, −1/7), ×2, 22 cm⁻¹, 2.6 km/s, 5.9 ps, 1.4%; branch 3 at q = (1/9, 0, 0), ×2, 27 cm⁻¹, 2.8 km/s, 5.3 ps, 1.2%; branch 3 at q = (0, 1/7, 0), ×2, 27 cm⁻¹, 2.9 km/s, 3.9 ps, 1.0%; branch 1 at q = (1/9, −1/7, 1/7), ×2, 16 cm⁻¹, 2.2 km/s, 6.5 ps, 0.9%. The modes nearest Γ also stand for the longer waves that the mesh misses, so their shares, and those of the lowest frequencies, depend on the mesh. The four-phonon rates are sampled at random, so the lifetime and share of a mode that is scattered mostly that way can be far off.", "It would be 28% higher without four-phonon scattering, the same with one isotope of each element, and the same by relaxation times, which treat every collision as resisting the flow. Tunnelling between modes gives 52% of it, or 0.43 W/(m K), which is left out of the shares of the heat above. Our own correction for the longest sound waves, which phono3py's mesh samples poorly, gives 5% of the conductivity. In grains of 100 nm, whose walls scatter every phonon, it is 0.79 W/(m K), or 98% as much. That includes 0.43 W/(m K) of tunnelling, which was calculated again with the walls' scattering added to the modes' widths. Of the heat in those grains, tunnelling aside, half is carried below 95 cm⁻¹ and nine tenths below 590, and the lowest three branches carry 32%. With tunnelling, the conductivity within such a grain is 1.11 W/(m K) along a, 0.56 along b and 0.58 along c. Tunnelling isn't calculated again for the mean values without four-phonon scattering and with one isotope of each element, but is held at 0.43 W/(m K).", "By the fitted force constants, the lowest optical mode at Γ is 35 cm⁻¹, with 97% of its kinetic energy on Tl; and the lowest mode of the waves that double the cell, at q = (1/2, 1/2, 0), is 16 cm⁻¹, with 71% of its kinetic energy on Tl, 14% on O and 13% on Te. Under 40 cm⁻¹ the fit can be off by tens of cm⁻¹, and can hide a weak instability. A mode can be low because its atoms are heavy, so these shares needn't show which atom is held most loosely.", "At 600 K its phonons are strongly damped. Heat then also shifts their frequencies, which is left out, and can change the value by a third or more.", "A separate calculation of its harmonic spectrum, by frozen waves, found no imaginary mode at its own wavevectors."]}, "run_times": {"this_property": ["Drawing of randomly displaced supercells: 2 s on 4 vCPUs (AMD EPYC).", "r²SCAN single point, 92 runs: from 5 s (48 atoms, 2×2×2 k-mesh) to 35 s (80 atoms, 4 k-points) on 16 vCPUs, summing to 15 min.", "r²SCAN single point, 54 runs: from 6 s (64 atoms, 2 k-points) to 14 s (80 atoms, 2 k-points) on 4 vCPUs (AMD EPYC), summing to 8.6 min.", "r²SCAN DFPT permittivity and Born charges with their ground state (16 atoms, 36 k-points, further k-points of its own for the field's response): 34 s on 16 vCPUs (Intel Xeon).", "phono3py and FourPhonon, phonon Boltzmann transport with three-phonon scattering and randomly sampled four-phonon processes, after a fit of force constants to given forces (16 atoms, 441 three-phonon q-points): 8.4 min on 16 vCPUs (AMD EPYC).", "Together these used 7.0 vCPU-hours."]}}